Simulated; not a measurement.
{"formula": "TiO2", "space_group": "Pbca", "property": "self-trapping of a carrier as a small polaron", "of": {"carrier": "electron"}, "method": {"name": "r²SCAN supercell at one k-point, searched from several distortions in PBEsol, with the carrier's self-interaction avoided by taking its energy from an orbital of the distorted, neutral cell and its forces from a run with a twentieth of it, and corrected for the cell's size", "program": "VASP 6.6.1, with our DFT code for the permittivities, and pydefect 0.10.1 for the correction", "known_error": "In 34 cases in oxides and halides, of which only three were free holes, it agreed with measurement on whether a carrier traps itself."}, "notes": ["A starting distortion around a single atom was calculated for Ti, and for no other element.", "The remaining notes are on the crystal's structure and ground state.", "The gap in r²SCAN is typically 20 to 30% too narrow, by our tests."], "caution": "Some of these results are doubtful; see the notes after them.", "structure": {"cell": {"a": 5.135, "b": 9.189, "c": 5.454}, "sites": [["Ti", "8c", 0.1382, 0.129, 0.0944], ["O", "8c", 0.0353, 0.7302, 0.11], ["O", "8c", 0.1829, 0.5103, 0.3511]], "relaxed_in": "r²SCAN", "starting_structure": "a measured one from the Crystallography Open Database"}, "values": {"trapping_energy_eV": 0.0}, "ground_state": {"method": "r²SCAN", "program": "our DFT code", "energy_above_hull_meV_per_atom": 0, "magnetic_order": "none"}, "notes_on_the_results": {"notes": ["The supercell has 96 atoms, and its images lie 10.7 Å apart. In that cell, at one mean-value k-point, away from Γ, VASP relaxed two starting distortions with PBEsol, and then with r²SCAN the lowest that stayed localised and the likeliest that didn't. In r²SCAN, at that k-point, the undistorted cell's lowest empty orbital is 94% on Ti and 6% on O, counting only what lies within spheres about the atoms, which would miss much of it if it is s-like.", "No self-trapped electron was found. Held on a single Ti (one with 6 O neighbours), it costs 0.05 eV more than a free electron at the conduction-band bottom, and is on the verge of spreading out. So the trapping energy is given as 0, though that cost is within this method's error. A large polaron, wider than the cell, isn't ruled out.", "Another form of this crystal is 5 meV per atom lower, so this one may be unstable to a distortion that this supercell can't hold."]}, "run_times": {"this_property": ["Our DFT code, r²SCAN single point (24 atoms, 36 k-points): 10 s on 4 vCPUs (AMD EPYC).", "Our DFT code, r²SCAN DFPT Γ-point phonons, permittivity and Born charges with their ground state (24 atoms, 72 k-points, further k-points of its own for the field's response): 79 s on 16 vCPUs (AMD EPYC).", "pydefect, finite-size charge corrections, 4 runs: 2 to 3 s each on 4 vCPUs (AMD EPYC), summing to 9 s."]}}